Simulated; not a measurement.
{"formula": "Zn2TeSe", "space_group": "Cm", "property": "point defect", "of": {"defect": "N on Te's site", "site": ["Te", "2a", 0.4301, 0, 0.8009]}, "method": {"name": "r²SCAN+rVV10 supercell at one k-point, searched from several starting structures in PBEsol, corrected for its size, and set against HSE06's band edges", "program": "VASP 6.6.1, with our DFT code for the band edges and the permittivity, and pydefect 0.10.1 for the correction", "known_error": "Twenty-four acceptors' levels were 0.26 eV from measured ones on average, and mostly too deep; formation energies were 0.5 eV off for Schottky and Frenkel pairs, nearly all in halides, and a like calculation of neutral oxygen vacancies was 0.8 eV off."}, "notes": ["N₂ is taken as no richer than at 1000 K and 1 bar, and all else is at 0 K.", "Only the nearest neighbours are listed, so longer bonds may be left out.", "The remaining notes are on the crystal's structure and ground state.", "The gap in r²SCAN+rVV10 is typically 20 to 30% too narrow, by our tests.", "With spin–orbit coupling a gap in r²SCAN+rVV10 is usually too narrow, so it needn't be nearer the real one than the gap without."], "caution": "Some of these results are doubtful; see the notes after them.", "structure": {"cell": {"a": 13.736, "b": 4.154, "c": 7.17, "beta": 100.22}, "sites": [["Zn", "2a", 0, 0, 0], ["Zn", "2a", 0.2363, 0, 0.7482], ["Zn", "2a", 0.4827, 0, 0.4668], ["Zn", "2a", 0.7463, 0, 0.2215], ["Te", "2a", 0.4301, 0, 0.8009], ["Te", "2a", 0.6761, 0, 0.54], ["Se", "2a", 0.1819, 0, 0.0543], ["Se", "2a", 0.9276, 0, 0.2906]], "relaxed_in": "r²SCAN+rVV10", "starting_structure": "a calculated one from the Alexandria database"}, "values": {"host_band_gap_eV": 2.1, "stable_charges": [0, -1], "transition_levels": [{"charges": "0/-1", "above_valence_band_eV": 0.05, "below_conduction_band_eV": 2.05, "kind": "shallow acceptor"}], "formation_energy_with_fermi_level_at_valence_band_top_eV": {"0": 2.6, "-1": 2.65}, "formation_energy_with_fermi_level_in_mid_gap_eV": 1.59, "growth_for_these_energies": {"favours_the_defect": "most", "chemical_potentials_from_elements_at_0_K_eV": {"N": -1.03, "Te": -1.07}, "in_equilibrium_with": ["the phases into which the crystal would decompose, in its place", "N₂ gas at 1000 K and 1 bar", "elemental Zn", "solid ZnTe from the Materials Project"]}}, "ground_state": {"method": "r²SCAN+rVV10", "program": "our DFT code", "energy_above_hull_meV_per_atom": 18, "magnetic_order": "none"}, "notes_on_the_results": {"notes": ["Charges from +1 to −1 were calculated, in a supercell of 48 atoms whose images lie 11.0 Å apart. There, at one mean-value k-point, away from Γ, VASP relaxed nine defect structures with PBEsol, and then, with r²SCAN+rVV10, the best at each charge that the defect held. A relaxation stops, often at its first step in the second functional, once it is predicted to gain under 4 meV more in the first or 8 meV in the second, and that gain is counted. One that runs out of steps may have up to 50 meV left. The size correction (after Kumagai and Oba) uses a static permittivity of 9.9 to 10.1 by axis. Of two sites it is on the one that is lowest at a charge of −1, by 0.01 eV in PBEsol. Its other charges were started only there, and on another site its levels may differ.", "Aligned by the mean electrostatic potential, HSE06's valence-band top lies 0.27 eV below r²SCAN+rVV10's, and its conduction-band bottom 0.24 eV above r²SCAN+rVV10's, whose gap is 1.59 eV with the supercell's settings. These values leave out spin–orbit coupling, which narrows the ground state's gap by 0.17 eV. Unless it is said below, a deep level stays put while those edges move, so its depth changes by that edge's shift.", "The level (0/−1) is shallow: no deeper state of its hole was found by a search that began in PBEsol, and a hydrogen-like model with a calculated band mass of 0.36 free-electron masses binds it by roughly 0.049 eV.", "At a charge of −1, it has 4 Zn at 1.98 Å, where Te had 4 Zn at 2.61 Å.", "These energies put the crystal 18 meV per atom above its competing phases of other formulas, which is within the functional's error, so it is taken as level with them, which narrows the chemical potentials' range or fixes them.", "Another form of this crystal is 4 meV per atom lower, so this one may be unstable to a distortion that this supercell can't hold."]}, "run_times": {"this_property": ["Our DFT code, r²SCAN single point, 2 runs (8 atoms): 9 s (60 k-points) and 20 s (192 k-points) on 4 vCPUs (AMD EPYC).", "Our DFT code, r²SCAN single point with band energies, 4 runs (8 atoms): from 11 s (60 k-points, bands at 15 k-points) to 27 s (60 k-points, bands at 108 k-points) on 4 vCPUs (AMD EPYC), summing to 63 s.", "Our DFT code, HSE06 single point with band energies (8 atoms, 64 k-points, bands at 1 k-point): 72 s on 16 vCPUs (AMD EPYC).", "Our DFT code, r²SCAN DFPT Γ-point phonons, permittivity and Born charges with their ground state (8 atoms, 80 k-points, 480-point k-mesh for the density and further k-points of its own for the field's response): 2.2 min on 16 vCPUs (AMD EPYC).", "pydefect, finite-size charge corrections, 8 runs: 2 to 3 s each on 4 vCPUs, summing to 18 s.", "Its runs, timed or not, include those on the perfect crystal, and any on an element, but not those behind its hull of competing phases."]}}